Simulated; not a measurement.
{"formula": "V5Al2", "space_group": "C2/m", "property": "magnetocrystalline anisotropy and orbital moments", "method": {"name": "r²SCAN with spin–orbit coupling, in the projected form, by second variation, summed by tetrahedra, without the spins' canting", "program": "dft", "known_error": "On 20 ferromagnetic metals in our tests, given their measured structures and orders, it had the measured easy direction for 16 and the anisotropy constant within a factor of two for 10, but another order can reverse its sign. r²SCAN has no unique form for spins that can tilt. On 60 random magnets with small cells, in the DFT code but with smearing, older PAW data and coarser k-meshes, the spin–orbit part in its multicollinear form, which we trust less, differed from the projected form's by a median of 21%, and had the other sign for 6."}, "notes": ["In the calculated order, spins are opposed in all of the V2–V2 pairs at 2.60 Å and in all of the V2–V3 pairs at 2.61 Å. An element's sites are numbered as they come in the structure. The real crystal's pattern can be another.", "The anisotropy is for 0 K, and includes the dipolar energy. We haven't tested the orbital moments against measurements.", "The remaining notes are on the crystal's structure and ground state.", "r²SCAN can give a metal moments that are too large, or that the real one lacks, and can choose the wrong order."], "structure": {"cell": {"a": 9.171, "b": 3.224, "c": 6.75, "beta": 97.73}, "sites": [["V", "2a", 0, 0, 0], ["V", "4i", 0.1469, 0, 0.4209], ["V", "4i", 0.3057, 0, 0.8679], ["Al", "4i", 0.4182, 0, 0.284]], "relaxed_in": "r²SCAN", "starting_structure": "a calculated one from the Alexandria database"}, "values": {"anisotropy_constant_MJ_per_m3": 0.085, "anisotropy_energy_meV_per_magnetic_atom": 0.013, "easy_axis": "[1 0 0.59]", "hard_axis": "[−0.24 0 1]", "direction_is_clear_of_the_k_point_error": false, "orbital_moments_μB": {"spins along [1 0 0.59]": {"V2": -0.02, "V3": -0.014}, "spins along b": {"V2": -0.018, "V3": -0.013}}}, "ground_state": {"method": "r²SCAN", "program": "dft", "energy_above_hull_meV_per_atom": 88, "magnetic_order": "antiferromagnetic"}, "notes_on_the_results": {"notes": ["Spin–orbit coupling is added to the collinear state by second variation. In r²SCAN the spin moments within atomic spheres are V2 ±1.29, V3 ±0.96 μB.", "The easiest direction comes out as [1 0 0.59]. Spins along b cost 0.0130 meV per magnetic atom more, and along [−0.24 0 1], the hardest, 0.0208. The barrier between the first two is K = 0.085 MJ/m³, to within about 0.055 from the k-points and how they are summed. K is too near its error, so which direction is easier isn't settled.", "In meV per magnetic atom, the energy along b less that along [1 0 0.59] is made of +0.0117 from spin–orbit coupling in second variation with smearing, +0.0028 from removing the smearing and −0.0014 from the dipolar fields between the atoms (without a sample's shape). Half the change in each element's spin–orbit energy is V +0.0110, Al +0.0007. That splits what two elements cause together equally between them, and would add up to the first part if second order were exact.", "Orbital moments are means over a site's atoms, projected on orthogonalised (Löwdin) atomic orbitals, in second variation, and positive where parallel to the atom's spin.", "The dipolar part is summed over the spin density of the run without spin–orbit coupling. It leaves out each atom's field on itself, taking an atom to be all the points that lie nearest to it. With touching spheres as the atoms, it would be −0.0008 meV per magnetic atom, in place of −0.0014.", "In its projected form, r²SCAN sees the spin density only along the direction that is being tested, so a tilt of the spins away from that direction has no exchange field. Symmetry lets the spins cant when they lie along some of these directions. The projected form leaves out the energy of that canting, which can exceed the whole anisotropy, and reverse its sign.", "The finest k-mesh has 3,072 points. The directions' energies are summed on it by tetrahedra, which have no smearing but converge more slowly with the k-mesh. The density, the spin and orbital moments and the elements' shares have a Gaussian smearing of 0.1 eV. The PAW data and the cutoff, of 429 eV, are the defaults of the DFT code."]}, "run_times": {"this_property": ["r²SCAN single point (7 atoms, 384 k-points, spin-polarised): 60 s on 4 vCPUs (Intel Xeon).", "NumPy and SciPy, dipolar sum over the spin density: 6 s on 4 vCPUs (Intel Xeon).", "r²SCAN single point with force-theorem magnetic anisotropy, continued from the converged state (7 atoms, 384 k-points, 3,072-point k-mesh for the non-self-consistent bands, spin-polarised): 9.7 min on 4 vCPUs (Intel Xeon).", "Together these used 43 vCPU-minutes."]}}